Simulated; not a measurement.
{"formula": "CsNaNpBr6", "space_group": "P-31c", "property": "electric field gradients and quadrupole couplings", "method": {"name": "r²SCAN+U (U = 1 eV on Np)", "program": "dft", "known_error": "In our tests on 74 crystals, none a known magnet or with a U, 83 quadrupole couplings lay typically 10% from the measured ones, but small ones can be far off, and in four salts with nearly degenerate d orbitals Fe's Mössbauer splittings were mostly 1.6 to 3 times too large."}, "notes": ["The gradients are for atoms at rest. Vzz is the tensor's principal value of largest size. A coupling is the size of eQVzz/h, for the isotope's tabulated quadrupole moment Q (Stone, IAEA, INDC(NDS)-0833, 2021).", "Spin–orbit coupling is left out, which can move the gradients at and beside Np. In our tests it moved some heavy elements' by next to nothing, and Bi's in Bi₂Se₃ by over half.", "The gradients are those of the magnetic state, whose order, uneven filling of the orbitals or slight distortion can give a site a gradient or an asymmetry that the structure's symmetry forbids. Where it makes a site's atoms differ, the largest is given. An NQR line leaves out the hyperfine field of that order, which would split it.", "The remaining notes are on the crystal's structure and ground state.", "The ground state's moments on neptunium are the spins alone, without the orbital moments that spin–orbit coupling brings. The real moments on neptunium, and their order, may be quite different, or they may vanish.", "With spin–orbit coupling a gap in r²SCAN+U is usually too narrow, so it needn't be nearer the real one than the gap without.", "r²SCAN+U can choose the wrong magnetic order, or give one to a crystal that really has none."], "caution": "The crystal's structure or ground state is in some doubt; see the notes after the results.", "values": {"sites": {"Cs": {"Vzz_1e21_V_per_m2": -3.6, "asymmetry": 0.0, "isotope": "133Cs", "quadrupole_coupling_size_MHz": 0.299, "highest_NQR_line_MHz": 0.064}, "Na": {"Vzz_1e21_V_per_m2": 0.104, "asymmetry": 0.0, "isotope": "23Na", "quadrupole_coupling_size_MHz": 0.262, "highest_NQR_line_MHz": 0.131}, "Np": {"Vzz_1e21_V_per_m2": null}, "Br": {"Vzz_1e21_V_per_m2": 11.6, "asymmetry": 0.39, "Vzz_axis": "towards a neighbouring Np", "isotope": "79Br", "quadrupole_coupling_size_MHz": 86.6, "highest_NQR_line_MHz": 44.4}}}, "structure": {"cell": {"a": 7.45, "c": 16.142}, "sites": [["Cs", "2b", 0, 0, 0], ["Na", "2c", "1/3", "2/3", 0.25], ["Np", "2d", "2/3", "1/3", 0.25], ["Br", "12i", 0.0191, 0.374, 0.6503]], "relaxed_in": "r²SCAN+U (U = 1 eV on Np)", "starting_structure": "a calculated one from the Alexandria database"}, "ground_state": {"method": "r²SCAN+U", "program": "dft", "energy_above_hull_meV_per_atom": 20, "magnetic_order": "ferromagnetic", "kind_of_order_is_decided_in_this_method": false}, "notes_on_the_results": {"notes": ["In 10²¹ V/m², Vzz comes out as −1.44 (asymmetry 0.00) at Np. That isn't given as a value, since the f shell may be partly filled, and this calculation can't be relied on for which of its orbitals are filled.", "By Löwdin's projections, Br's p orbital along the axis of Vzz holds 1.70 electrons, and the two across it 1.85 each on average. These counts move charge from anions to cations, so they compare only between sites with like neighbours, and to about 0.03 electron. In our tests an imbalance of under 0.2 electron followed the gradient poorly.", "The remaining notes are on the crystal's structure and ground state.", "The magnetic order is undecided, since the lowest states are too close to rank with confidence. The spins lie 7.4 Å or more apart and hardly couple, so they would be paramagnetic at all but the lowest temperatures.", "The electrons with a U may settle in several states, and this is the lowest that a search found in this cell."]}, "run_times": {"this_property": ["r²SCAN+U single point with electric field gradients (18 atoms, 75 k-points, spin-polarised): 34 s on 16 vCPUs (Intel Xeon).", "r²SCAN+U single point (18 atoms, 75 k-points, spin-polarised): 42 s on 16 vCPUs (Intel Xeon).", "Together these used 20 vCPU-minutes."]}}